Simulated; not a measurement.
{"formula": "NdMnO4", "space_group": "I4_1/amd", "property": "effective masses", "method": {"name": "r²SCAN+U without spin–orbit coupling or phonons, as the bare bands' conductivity masses, averaged over each edge's carriers at 300 K", "program": "Our DFT code and BoltzTraP2 26.3.1"}, "notes": ["A carrier's mass is the harmonic mean over directions.", "The distance to the next band is the least at one k-point, among the states within 0.1 eV of the edge.", "Real 4f levels, which are left out, can lie within the gap, and then take the place of a band edge.", "The moments are held in their order, which a real crystal may have lost at 300 K. Another order, even of nearly the same energy, can halve or double a heavy mass.", "These masses can depend strongly on the U, and with the same U two codes differed by a quarter in one of our tests. Real carriers in such a crystal may hop as small polarons, which are left out.", "Coordinates of k are in the reciprocal axes of the conventional cell.", "The remaining notes are on the crystal's structure and ground state.", "Nd is calculated as trivalent, with its 4f electrons held in the core, so their moment and levels are left out. Its PAW file is pslibrary's, regenerated with an added f projector that was set by agreement with VASP.", "In our tests on oxides, the gap in r²SCAN with a U missed measured ones by 0.5 eV on average, and was about as often too wide as too narrow.", "r²SCAN+U can choose the wrong magnetic order, or give one to a crystal that really has none."], "caution": "Some of these results are doubtful; see the notes after them.", "values": {"electron_mass_mₑ": 7.0, "electron_masses_by_direction_mₑ": {"in the ab plane": 10, "along c": 4.4}, "electron_density_of_states_mass_mₑ": 10, "effective_density_of_conduction_states_at_300_K_per_cm3": 8.3e+20, "conduction_bottom_at": "Γ", "distance_to_the_next_conduction_band_of_its_spin_eV": 0.33, "hole_mass_mₑ": 3.7, "hole_masses_by_direction_mₑ": {"in the ab plane": 7.0, "along c": 1.9}, "hole_density_of_states_mass_mₑ": 8.0, "effective_density_of_valence_states_at_300_K_per_cm3": 5.6e+20, "valence_top_at": "zone-boundary point k = (0.5, 0.5, 0.5)", "distance_to_the_next_valence_band_of_its_spin_eV": 0.05}, "structure": {"origin_choice": 2, "cell": {"a": 7.326, "c": 6.381}, "sites": [["Nd", "4a", 0, 0.75, 0.125], ["Mn", "4b", 0, 0.25, 0.375], ["O", "16h", 0, 0.0727, 0.2057]], "relaxed_in": "r²SCAN+U (U = 1.7 eV on Mn)", "starting_structure": "a calculated one, made by putting other elements into a structure from the Materials Project or the Crystallography Open Database and relaxing it with the learned potential PET-OMat"}, "ground_state": {"method": "r²SCAN+U", "program": "our DFT code", "energy_above_hull_meV_per_atom": 59, "magnetic_order_without_4f_moments": "antiferromagnetic"}, "notes_on_the_results": {"notes": ["The gap of these bands, 1.84 eV, is well under HSE06's, 3.20, but HSE06 can overstate the gaps of such compounds, so either may be the nearer."], "on_the_method": {"known_error": "We have no test on magnets or on bands as narrow as its electrons' and holes', whose masses depend strongly on the functional and the U, and whose real carriers often hop as small polarons."}}, "run_times": {"this_property": ["Our DFT code, r²SCAN+U single point with band energies, 5 runs (12 atoms, 6×6×6 k-mesh, spin-polarised): from 7 s (bands at 40 k-points) to 70 s (bands at 320 k-points) on 16 vCPUs, summing to 3.4 min.", "BoltzTraP2, band interpolation and Boltzmann transport (12 atoms, 8 bands, 340 irreducible k-points): 8 s on 4 vCPUs (Intel Xeon).", "Together these used 55 vCPU-minutes."]}}